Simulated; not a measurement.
{"series": "interstitial H beside site 189 in a stack of amorphous HfO₂ on amorphous SiO₂, and in stacks of the same bonding, by the share of Zr among Hf and Zr", "what_changes": "the share of Zr among Hf and Zr", "about": "These values are gathered from the members' own records, and the series may have further members that aren't given here. A pair of members is compared in the methods that have both. The methods disagree on it if two put it in opposite orders, each by more than any stated margin, and it's otherwise too close to tell if one is within that margin. Signs are counted likewise. A percentage is null where the mean size is within the margin. Agreement between methods doesn't show that they're right.", "quantities": [{"quantity": "the formation energy of charge −1, in eV, with atoms exchanged with their elements and the Fermi level at the valence edge that each member names", "methods_and_checks": ["Plane-wave PAW DFT, with waves that fade out about a cutoff of 510 eV and end at 561, the one k-point (¼, ¼, ¼) and 0.01 eV of Gaussian smearing. The meta-GGA r²SCAN and the screened hybrid HSE06 each relaxed all the atoms, at a fixed lattice. Each cell is a periodic stack of 200 to 350 atoms or so, and a charge's images are corrected for in a model of layered dielectrics. Each charge has the lowest form that a search found near that site with the charge kept at the defect. Where a level lies outside the stack's gap, one of its charges is only metastable, and may lie several eV over a form that gives its carrier to the bands. A layer's band edges are calculated apart, in the same functional on a k-mesh, and lined up by the potential at its inner atoms. They are the bulk material's, and lack a thin layer's confinement, though a monolayer's are those of the lone sheet. A crystal's have r²SCAN's shift from spin–orbit coupling, which nothing else has, and a glass's lie in the tails of its bands. Against 10 measured levels of dangling bonds at Si and SiC under SiO₂, HSE06 was 0.58 eV off on average (28% of the gap). That failed our check, as it did no better between like cases than predicting no change. On Si its +1/0 levels were on average 0.31 eV too low (28%), and its 0/−1 levels 0.13 eV too high (12%). On SiC those of a C adatom over a second-layer C, which may not be the measured centre, were 2.01 eV too high (62%). Against 46 measured levels of main-group defects in bulk crystals, placed in the middle of such stacks' channels, HSE06 gave a value for 43, and was 0.13 eV off on average (7% of the gap). That missed our marks, but beat predicting no change between like cases. Against 24 measured levels of transition metals placed likewise, HSE06 was 0.18 eV off on average (13% of the gap). That passed our check. Against 9 measured levels in insulators, which are less surely assigned, HSE06 gave a value for 7, and was 0.54 eV off on average (8% of the insulator's calculated gap), mostly too low. That missed our marks, but beat predicting no change between like cases. Against 36 measured valence offsets at insulators, HSE06 was 0.73 eV off on average (36% of their size), mostly too low. That missed our marks, but beat predicting no change between like cases. HSE06's isotropic hyperfine couplings were a median of 22% from 9 measured ones. That missed our marks, but beat predicting no change between like cases."], "members": [{"member": "0%: interstitial H, 3.0 Å into the amorphous HfO₂ from interface 1, amorphous HfO₂ under amorphous SiO₂ (started beside O189), from the valence edge of amorphous HfO₂", "HSE06": 4.33, "HISS": 4.95, "r²SCAN": 3.49}, {"member": "50%: interstitial H, 3.0 Å into the amorphous Hf₀.₅Zr₀.₅O₂ from interface 1, amorphous Hf₀.₅Zr₀.₅O₂ under amorphous SiO₂ (started beside O189), from the valence edge of amorphous Hf₀.₅Zr₀.₅O₂", "note": "In HSE06's charge 0 the H is no atom or hydride, but still a proton on an anion, and each electron beyond charge +1 lies on the stack's own atoms beside it.", "HSE06": 4.26, "HISS": 4.87, "r²SCAN": 3.41}, {"member": "100%: interstitial H, 3.1 Å into the amorphous ZrO₂ from interface 1, amorphous ZrO₂ under amorphous SiO₂ (started beside O189), from the valence edge of amorphous ZrO₂", "note": "In charge 0 the atoms ended in different forms in HSE06 and r²SCAN, so part of their difference is one of structure. In HSE06's charge 0 the H is no atom or hydride, but still a proton on an anion, and each electron beyond charge +1 lies on the stack's own atoms beside it.", "HSE06": 4.27, "HISS": 4.89, "r²SCAN": 3.43}], "agreement": {"margin": 0.05, "all methods": {"on_each_member's_sign": {"agree": 3, "disagree": 0}, "on_each_pair's_order": {"agree": 2, "disagree": 0, "too_close_to_tell": 1}}, "HISS against HSE06": {"on_each_member's_sign": {"agree": 3, "disagree": 0}, "on_each_pair's_order": {"agree": 2, "disagree": 0, "too_close_to_tell": 1}, "mean_difference": 0.617, "mean_absolute_difference_as_percent_of_the_mean_size": 14.4, "mean_absolute_difference_in_changes_between_members_as_percent_of_their_mean_size": null}, "r²SCAN against HSE06": {"on_each_member's_sign": {"agree": 3, "disagree": 0}, "on_each_pair's_order": {"agree": 2, "disagree": 0, "too_close_to_tell": 1}, "mean_difference": -0.843, "mean_absolute_difference_as_percent_of_the_mean_size": 19.7, "mean_absolute_difference_in_changes_between_members_as_percent_of_their_mean_size": null}}}, {"quantity": "the formation energy of charge 0, in eV, with atoms exchanged with their elements", "methods_and_checks": ["Plane-wave PAW DFT, with waves that fade out about a cutoff of 510 eV and end at 561, the one k-point (¼, ¼, ¼) and 0.01 eV of Gaussian smearing. The meta-GGA r²SCAN and the screened hybrid HSE06 each relaxed all the atoms, at a fixed lattice. Each cell is a periodic stack of 200 to 350 atoms or so, and a charge's images are corrected for in a model of layered dielectrics. Each charge has the lowest form that a search found near that site with the charge kept at the defect. Where a level lies outside the stack's gap, one of its charges is only metastable, and may lie several eV over a form that gives its carrier to the bands. A layer's band edges are calculated apart, in the same functional on a k-mesh, and lined up by the potential at its inner atoms. They are the bulk material's, and lack a thin layer's confinement, though a monolayer's are those of the lone sheet. A crystal's have r²SCAN's shift from spin–orbit coupling, which nothing else has, and a glass's lie in the tails of its bands. Against 10 measured levels of dangling bonds at Si and SiC under SiO₂, HSE06 was 0.58 eV off on average (28% of the gap). That failed our check, as it did no better between like cases than predicting no change. On Si its +1/0 levels were on average 0.31 eV too low (28%), and its 0/−1 levels 0.13 eV too high (12%). On SiC those of a C adatom over a second-layer C, which may not be the measured centre, were 2.01 eV too high (62%). Against 46 measured levels of main-group defects in bulk crystals, placed in the middle of such stacks' channels, HSE06 gave a value for 43, and was 0.13 eV off on average (7% of the gap). That missed our marks, but beat predicting no change between like cases. Against 24 measured levels of transition metals placed likewise, HSE06 was 0.18 eV off on average (13% of the gap). That passed our check. Against 9 measured levels in insulators, which are less surely assigned, HSE06 gave a value for 7, and was 0.54 eV off on average (8% of the insulator's calculated gap), mostly too low. That missed our marks, but beat predicting no change between like cases. Against 36 measured valence offsets at insulators, HSE06 was 0.73 eV off on average (36% of their size), mostly too low. That missed our marks, but beat predicting no change between like cases. HSE06's isotropic hyperfine couplings were a median of 22% from 9 measured ones. That missed our marks, but beat predicting no change between like cases."], "members": [{"member": "0%: interstitial H, 3.8 Å into the amorphous HfO₂ from interface 1, amorphous HfO₂ under amorphous SiO₂ (started beside O189), from the valence edge of amorphous HfO₂", "HSE06": 2.48, "HISS": 2.47, "r²SCAN": 2.34}, {"member": "50%: interstitial H, 4.5 Å into the amorphous Hf₀.₅Zr₀.₅O₂ from interface 1, amorphous Hf₀.₅Zr₀.₅O₂ under amorphous SiO₂ (started beside O189), from the valence edge of amorphous Hf₀.₅Zr₀.₅O₂", "note": "In HSE06's charge 0 the H is no atom or hydride, but still a proton on an anion, and each electron beyond charge +1 lies on the stack's own atoms beside it.", "HSE06": 1.66, "HISS": 1.73, "r²SCAN": 1.67}, {"member": "100%: interstitial H, 4.6 Å into the amorphous ZrO₂ from interface 1, amorphous ZrO₂ under amorphous SiO₂ (started beside O189), from the valence edge of amorphous ZrO₂", "note": "In charge 0 the atoms ended in different forms in HSE06 and r²SCAN, so part of their difference is one of structure. In HSE06's charge 0 the H is no atom or hydride, but still a proton on an anion, and each electron beyond charge +1 lies on the stack's own atoms beside it.", "HSE06": 1.65, "HISS": 1.73, "r²SCAN": 2.3}], "agreement": {"margin": 0.05, "all methods": {"on_each_member's_sign": {"agree": 3, "disagree": 0}, "on_each_pair's_order": {"agree": 1, "disagree": 0, "too_close_to_tell": 2}}, "HISS against HSE06": {"on_each_member's_sign": {"agree": 3, "disagree": 0}, "on_each_pair's_order": {"agree": 2, "disagree": 0, "too_close_to_tell": 1}, "mean_difference": 0.0467, "mean_absolute_difference_as_percent_of_the_mean_size": 2.8, "mean_absolute_difference_in_changes_between_members_as_percent_of_their_mean_size": 10.8}, "r²SCAN against HSE06": {"on_each_member's_sign": {"agree": 3, "disagree": 0}, "on_each_pair's_order": {"agree": 1, "disagree": 0, "too_close_to_tell": 2}, "mean_difference": 0.173, "mean_absolute_difference_as_percent_of_the_mean_size": 13.8, "mean_absolute_difference_in_changes_between_members_as_percent_of_their_mean_size": 95.2}}}, {"quantity": "the formation energy of charge +1, in eV, with atoms exchanged with their elements and the Fermi level at the valence edge that each member names", "methods_and_checks": ["Plane-wave PAW DFT, with waves that fade out about a cutoff of 510 eV and end at 561, the one k-point (¼, ¼, ¼) and 0.01 eV of Gaussian smearing. The meta-GGA r²SCAN and the screened hybrid HSE06 each relaxed all the atoms, at a fixed lattice. Each cell is a periodic stack of 200 to 350 atoms or so, and a charge's images are corrected for in a model of layered dielectrics. Each charge has the lowest form that a search found near that site with the charge kept at the defect. Where a level lies outside the stack's gap, one of its charges is only metastable, and may lie several eV over a form that gives its carrier to the bands. A layer's band edges are calculated apart, in the same functional on a k-mesh, and lined up by the potential at its inner atoms. They are the bulk material's, and lack a thin layer's confinement, though a monolayer's are those of the lone sheet. A crystal's have r²SCAN's shift from spin–orbit coupling, which nothing else has, and a glass's lie in the tails of its bands. Against 10 measured levels of dangling bonds at Si and SiC under SiO₂, HSE06 was 0.58 eV off on average (28% of the gap). That failed our check, as it did no better between like cases than predicting no change. On Si its +1/0 levels were on average 0.31 eV too low (28%), and its 0/−1 levels 0.13 eV too high (12%). On SiC those of a C adatom over a second-layer C, which may not be the measured centre, were 2.01 eV too high (62%). Against 46 measured levels of main-group defects in bulk crystals, placed in the middle of such stacks' channels, HSE06 gave a value for 43, and was 0.13 eV off on average (7% of the gap). That missed our marks, but beat predicting no change between like cases. Against 24 measured levels of transition metals placed likewise, HSE06 was 0.18 eV off on average (13% of the gap). That passed our check. Against 9 measured levels in insulators, which are less surely assigned, HSE06 gave a value for 7, and was 0.54 eV off on average (8% of the insulator's calculated gap), mostly too low. That missed our marks, but beat predicting no change between like cases. Against 36 measured valence offsets at insulators, HSE06 was 0.73 eV off on average (36% of their size), mostly too low. That missed our marks, but beat predicting no change between like cases. HSE06's isotropic hyperfine couplings were a median of 22% from 9 measured ones. That missed our marks, but beat predicting no change between like cases."], "members": [{"member": "0%: interstitial H, 4.6 Å into the amorphous HfO₂ from interface 1, amorphous HfO₂ under amorphous SiO₂ (started beside O189), from the valence edge of amorphous HfO₂", "HSE06": -3.56, "HISS": -4.2, "r²SCAN": -2.74}, {"member": "50%: interstitial H, 4.6 Å into the amorphous Hf₀.₅Zr₀.₅O₂ from interface 1, amorphous Hf₀.₅Zr₀.₅O₂ under amorphous SiO₂ (started beside O189), from the valence edge of amorphous Hf₀.₅Zr₀.₅O₂", "note": "In HSE06's charge 0 the H is no atom or hydride, but still a proton on an anion, and each electron beyond charge +1 lies on the stack's own atoms beside it.", "HSE06": -3.61, "HISS": -4.25, "r²SCAN": -2.82}, {"member": "100%: interstitial H, 4.6 Å into the amorphous ZrO₂ from interface 1, amorphous ZrO₂ under amorphous SiO₂ (started beside O189), from the valence edge of amorphous ZrO₂", "note": "In charge 0 the atoms ended in different forms in HSE06 and r²SCAN, so part of their difference is one of structure. In HSE06's charge 0 the H is no atom or hydride, but still a proton on an anion, and each electron beyond charge +1 lies on the stack's own atoms beside it.", "HSE06": -3.66, "HISS": -4.3, "r²SCAN": -2.92}], "agreement": {"margin": 0.05, "all methods": {"on_each_member's_sign": {"agree": 3, "disagree": 0}, "on_each_pair's_order": {"agree": 1, "disagree": 0, "too_close_to_tell": 2}}, "HISS against HSE06": {"on_each_member's_sign": {"agree": 3, "disagree": 0}, "on_each_pair's_order": {"agree": 1, "disagree": 0, "too_close_to_tell": 2}, "mean_difference": -0.64, "mean_absolute_difference_as_percent_of_the_mean_size": 17.7, "mean_absolute_difference_in_changes_between_members_as_percent_of_their_mean_size": 0.0}, "r²SCAN against HSE06": {"on_each_member's_sign": {"agree": 3, "disagree": 0}, "on_each_pair's_order": {"agree": 1, "disagree": 0, "too_close_to_tell": 2}, "mean_difference": 0.783, "mean_absolute_difference_as_percent_of_the_mean_size": 21.7, "mean_absolute_difference_in_changes_between_members_as_percent_of_their_mean_size": 80.0}}}, {"quantity": "the level +1/0, in eV over the valence edge that each member names", "methods_and_checks": ["Plane-wave PAW DFT, with waves that fade out about a cutoff of 510 eV and end at 561, the one k-point (¼, ¼, ¼) and 0.01 eV of Gaussian smearing. The meta-GGA r²SCAN and the screened hybrid HSE06 each relaxed all the atoms, at a fixed lattice. Each cell is a periodic stack of 200 to 350 atoms or so, and a charge's images are corrected for in a model of layered dielectrics. Each charge has the lowest form that a search found near that site with the charge kept at the defect. Where a level lies outside the stack's gap, one of its charges is only metastable, and may lie several eV over a form that gives its carrier to the bands. A layer's band edges are calculated apart, in the same functional on a k-mesh, and lined up by the potential at its inner atoms. They are the bulk material's, and lack a thin layer's confinement, though a monolayer's are those of the lone sheet. A crystal's have r²SCAN's shift from spin–orbit coupling, which nothing else has, and a glass's lie in the tails of its bands. Against 10 measured levels of dangling bonds at Si and SiC under SiO₂, HSE06 was 0.58 eV off on average (28% of the gap). That failed our check, as it did no better between like cases than predicting no change. On Si its +1/0 levels were on average 0.31 eV too low (28%), and its 0/−1 levels 0.13 eV too high (12%). On SiC those of a C adatom over a second-layer C, which may not be the measured centre, were 2.01 eV too high (62%). Against 46 measured levels of main-group defects in bulk crystals, placed in the middle of such stacks' channels, HSE06 gave a value for 43, and was 0.13 eV off on average (7% of the gap). That missed our marks, but beat predicting no change between like cases. Against 24 measured levels of transition metals placed likewise, HSE06 was 0.18 eV off on average (13% of the gap). That passed our check. Against 9 measured levels in insulators, which are less surely assigned, HSE06 gave a value for 7, and was 0.54 eV off on average (8% of the insulator's calculated gap), mostly too low. That missed our marks, but beat predicting no change between like cases. Against 36 measured valence offsets at insulators, HSE06 was 0.73 eV off on average (36% of their size), mostly too low. That missed our marks, but beat predicting no change between like cases. HSE06's isotropic hyperfine couplings were a median of 22% from 9 measured ones. That missed our marks, but beat predicting no change between like cases."], "members": [{"member": "0%: interstitial H, in charge +1, 4.6 Å into the amorphous HfO₂ from interface 1, amorphous HfO₂ under amorphous SiO₂; in charge 0, 3.8 Å into the amorphous HfO₂ from interface 1, amorphous HfO₂ under amorphous SiO₂ (started beside O189), from the valence edge of amorphous HfO₂", "note": "In HSE06 these two charges are never the lowest together.", "HSE06": 6.04, "HISS": 6.67, "TASK": 5.64, "r²SCAN": 5.08}, {"member": "50%: interstitial H, in charge +1, 4.6 Å into the amorphous Hf₀.₅Zr₀.₅O₂ from interface 1, amorphous Hf₀.₅Zr₀.₅O₂ under amorphous SiO₂; in charge 0, 4.5 Å into the amorphous Hf₀.₅Zr₀.₅O₂ from interface 1, amorphous Hf₀.₅Zr₀.₅O₂ under amorphous SiO₂ (started beside O189), from the valence edge of amorphous Hf₀.₅Zr₀.₅O₂", "note": "In HSE06 these two charges are never the lowest together. In HSE06's charge 0 the H is no atom or hydride, but still a proton on an anion, and each electron beyond charge +1 lies on the stack's own atoms beside it.", "HSE06": 5.27, "HISS": 5.98, "TASK": 4.87, "r²SCAN": 4.49}, {"member": "100%: interstitial H, in charge +1, 4.6 Å into the amorphous ZrO₂ from interface 1, amorphous ZrO₂ under amorphous SiO₂; in charge 0, 4.6 Å into the amorphous ZrO₂ from interface 1, amorphous ZrO₂ under amorphous SiO₂ (started beside O189), from the valence edge of amorphous ZrO₂", "note": "In HSE06 these two charges are never the lowest together. In charge 0 the atoms ended in different forms in HSE06 and r²SCAN, so part of their difference is one of structure. In HSE06's charge 0 the H is no atom or hydride, but still a proton on an anion, and each electron beyond charge +1 lies on the stack's own atoms beside it.", "HSE06": 5.31, "HISS": 6.03, "TASK": 4.95, "r²SCAN": 5.22}], "agreement": {"margin": 0.05, "HISS against HSE06": {"on_each_member's_sign": {"agree": 3, "disagree": 0}, "on_each_pair's_order": {"agree": 2, "disagree": 0, "too_close_to_tell": 1}, "mean_difference": 0.687, "mean_absolute_difference_as_percent_of_the_mean_size": 12.4, "mean_absolute_difference_in_changes_between_members_as_percent_of_their_mean_size": 11.7}, "TASK against HSE06": {"on_each_member's_sign": {"agree": 3, "disagree": 0}, "on_each_pair's_order": {"agree": 2, "disagree": 0, "too_close_to_tell": 1}, "mean_difference": -0.387, "mean_absolute_difference_as_percent_of_the_mean_size": 7.0, "mean_absolute_difference_in_changes_between_members_as_percent_of_their_mean_size": 5.2}, "r²SCAN against HSE06": {"on_each_member's_sign": {"agree": 3, "disagree": 0}, "on_each_pair's_order": {"agree": 1, "disagree": 1, "too_close_to_tell": 1}, "mean_difference": -0.61, "mean_absolute_difference_as_percent_of_the_mean_size": 11.0, "mean_absolute_difference_in_changes_between_members_as_percent_of_their_mean_size": 113.0}}}, {"quantity": "the level +1/−1, in eV over the valence edge that each member names", "methods_and_checks": ["Plane-wave PAW DFT, with waves that fade out about a cutoff of 510 eV and end at 561, the one k-point (¼, ¼, ¼) and 0.01 eV of Gaussian smearing. The meta-GGA r²SCAN and the screened hybrid HSE06 each relaxed all the atoms, at a fixed lattice. Each cell is a periodic stack of 200 to 350 atoms or so, and a charge's images are corrected for in a model of layered dielectrics. Each charge has the lowest form that a search found near that site with the charge kept at the defect. Where a level lies outside the stack's gap, one of its charges is only metastable, and may lie several eV over a form that gives its carrier to the bands. A layer's band edges are calculated apart, in the same functional on a k-mesh, and lined up by the potential at its inner atoms. They are the bulk material's, and lack a thin layer's confinement, though a monolayer's are those of the lone sheet. A crystal's have r²SCAN's shift from spin–orbit coupling, which nothing else has, and a glass's lie in the tails of its bands. Against 10 measured levels of dangling bonds at Si and SiC under SiO₂, HSE06 was 0.58 eV off on average (28% of the gap). That failed our check, as it did no better between like cases than predicting no change. On Si its +1/0 levels were on average 0.31 eV too low (28%), and its 0/−1 levels 0.13 eV too high (12%). On SiC those of a C adatom over a second-layer C, which may not be the measured centre, were 2.01 eV too high (62%). Against 46 measured levels of main-group defects in bulk crystals, placed in the middle of such stacks' channels, HSE06 gave a value for 43, and was 0.13 eV off on average (7% of the gap). That missed our marks, but beat predicting no change between like cases. Against 24 measured levels of transition metals placed likewise, HSE06 was 0.18 eV off on average (13% of the gap). That passed our check. Against 9 measured levels in insulators, which are less surely assigned, HSE06 gave a value for 7, and was 0.54 eV off on average (8% of the insulator's calculated gap), mostly too low. That missed our marks, but beat predicting no change between like cases. Against 36 measured valence offsets at insulators, HSE06 was 0.73 eV off on average (36% of their size), mostly too low. That missed our marks, but beat predicting no change between like cases. HSE06's isotropic hyperfine couplings were a median of 22% from 9 measured ones. That missed our marks, but beat predicting no change between like cases."], "members": [{"member": "0%: interstitial H, in charge +1, 4.6 Å into the amorphous HfO₂ from interface 1, amorphous HfO₂ under amorphous SiO₂; in charge −1, 3.0 Å into the amorphous HfO₂ from interface 1, amorphous HfO₂ under amorphous SiO₂ (started beside O189), from the valence edge of amorphous HfO₂", "HSE06": 3.94, "HISS": 4.58, "TASK": 3.38, "r²SCAN": 3.11}, {"member": "50%: interstitial H, in charge +1, 4.6 Å into the amorphous Hf₀.₅Zr₀.₅O₂ from interface 1, amorphous Hf₀.₅Zr₀.₅O₂ under amorphous SiO₂; in charge −1, 3.0 Å into the amorphous Hf₀.₅Zr₀.₅O₂ from interface 1, amorphous Hf₀.₅Zr₀.₅O₂ under amorphous SiO₂ (started beside O189), from the valence edge of amorphous Hf₀.₅Zr₀.₅O₂", "note": "In HSE06's charge 0 the H is no atom or hydride, but still a proton on an anion, and each electron beyond charge +1 lies on the stack's own atoms beside it.", "HSE06": 3.93, "HISS": 4.56, "TASK": 3.42, "r²SCAN": 3.12}, {"member": "100%: interstitial H, in charge +1, 4.6 Å into the amorphous ZrO₂ from interface 1, amorphous ZrO₂ under amorphous SiO₂; in charge −1, 3.1 Å into the amorphous ZrO₂ from interface 1, amorphous ZrO₂ under amorphous SiO₂ (started beside O189), from the valence edge of amorphous ZrO₂", "note": "In charge 0 the atoms ended in different forms in HSE06 and r²SCAN, so part of their difference is one of structure. In HSE06's charge 0 the H is no atom or hydride, but still a proton on an anion, and each electron beyond charge +1 lies on the stack's own atoms beside it.", "HSE06": 3.96, "HISS": 4.59, "TASK": 3.46, "r²SCAN": 3.18}], "agreement": {"margin": 0.05, "HISS against HSE06": {"on_each_member's_sign": {"agree": 3, "disagree": 0}, "on_each_pair's_order": {"agree": 0, "disagree": 0, "too_close_to_tell": 3}, "mean_difference": 0.633, "mean_absolute_difference_as_percent_of_the_mean_size": 16.1, "mean_absolute_difference_in_changes_between_members_as_percent_of_their_mean_size": null}, "TASK against HSE06": {"on_each_member's_sign": {"agree": 3, "disagree": 0}, "on_each_pair's_order": {"agree": 0, "disagree": 0, "too_close_to_tell": 3}, "mean_difference": -0.523, "mean_absolute_difference_as_percent_of_the_mean_size": 13.3, "mean_absolute_difference_in_changes_between_members_as_percent_of_their_mean_size": null}, "r²SCAN against HSE06": {"on_each_member's_sign": {"agree": 3, "disagree": 0}, "on_each_pair's_order": {"agree": 0, "disagree": 0, "too_close_to_tell": 3}, "mean_difference": -0.807, "mean_absolute_difference_as_percent_of_the_mean_size": 20.5, "mean_absolute_difference_in_changes_between_members_as_percent_of_their_mean_size": null}}}, {"quantity": "the level 0/−1, in eV over the valence edge that each member names", "methods_and_checks": ["Plane-wave PAW DFT, with waves that fade out about a cutoff of 510 eV and end at 561, the one k-point (¼, ¼, ¼) and 0.01 eV of Gaussian smearing. The meta-GGA r²SCAN and the screened hybrid HSE06 each relaxed all the atoms, at a fixed lattice. Each cell is a periodic stack of 200 to 350 atoms or so, and a charge's images are corrected for in a model of layered dielectrics. Each charge has the lowest form that a search found near that site with the charge kept at the defect. Where a level lies outside the stack's gap, one of its charges is only metastable, and may lie several eV over a form that gives its carrier to the bands. A layer's band edges are calculated apart, in the same functional on a k-mesh, and lined up by the potential at its inner atoms. They are the bulk material's, and lack a thin layer's confinement, though a monolayer's are those of the lone sheet. A crystal's have r²SCAN's shift from spin–orbit coupling, which nothing else has, and a glass's lie in the tails of its bands. Against 10 measured levels of dangling bonds at Si and SiC under SiO₂, HSE06 was 0.58 eV off on average (28% of the gap). That failed our check, as it did no better between like cases than predicting no change. On Si its +1/0 levels were on average 0.31 eV too low (28%), and its 0/−1 levels 0.13 eV too high (12%). On SiC those of a C adatom over a second-layer C, which may not be the measured centre, were 2.01 eV too high (62%). Against 46 measured levels of main-group defects in bulk crystals, placed in the middle of such stacks' channels, HSE06 gave a value for 43, and was 0.13 eV off on average (7% of the gap). That missed our marks, but beat predicting no change between like cases. Against 24 measured levels of transition metals placed likewise, HSE06 was 0.18 eV off on average (13% of the gap). That passed our check. Against 9 measured levels in insulators, which are less surely assigned, HSE06 gave a value for 7, and was 0.54 eV off on average (8% of the insulator's calculated gap), mostly too low. That missed our marks, but beat predicting no change between like cases. Against 36 measured valence offsets at insulators, HSE06 was 0.73 eV off on average (36% of their size), mostly too low. That missed our marks, but beat predicting no change between like cases. HSE06's isotropic hyperfine couplings were a median of 22% from 9 measured ones. That missed our marks, but beat predicting no change between like cases."], "members": [{"member": "0%: interstitial H, in charge 0, 3.8 Å into the amorphous HfO₂ from interface 1, amorphous HfO₂ under amorphous SiO₂; in charge −1, 3.0 Å into the amorphous HfO₂ from interface 1, amorphous HfO₂ under amorphous SiO₂ (started beside O189), from the valence edge of amorphous HfO₂", "note": "In HSE06 these two charges are never the lowest together.", "HSE06": 1.85, "HISS": 2.48, "TASK": 1.12, "r²SCAN": 1.15}, {"member": "50%: interstitial H, in charge 0, 4.5 Å into the amorphous Hf₀.₅Zr₀.₅O₂ from interface 1, amorphous Hf₀.₅Zr₀.₅O₂ under amorphous SiO₂; in charge −1, 3.0 Å into the amorphous Hf₀.₅Zr₀.₅O₂ from interface 1, amorphous Hf₀.₅Zr₀.₅O₂ under amorphous SiO₂ (started beside O189), from the valence edge of amorphous Hf₀.₅Zr₀.₅O₂", "note": "In HSE06 these two charges are never the lowest together. In HSE06's charge 0 the H is no atom or hydride, but still a proton on an anion, and each electron beyond charge +1 lies on the stack's own atoms beside it.", "HSE06": 2.59, "HISS": 3.13, "TASK": 1.97, "r²SCAN": 1.75}, {"member": "100%: interstitial H, in charge 0, 4.6 Å into the amorphous ZrO₂ from interface 1, amorphous ZrO₂ under amorphous SiO₂; in charge −1, 3.1 Å into the amorphous ZrO₂ from interface 1, amorphous ZrO₂ under amorphous SiO₂ (started beside O189), from the valence edge of amorphous ZrO₂", "note": "In HSE06 these two charges are never the lowest together. In charge 0 the atoms ended in different forms in HSE06 and r²SCAN, so part of their difference is one of structure. In HSE06's charge 0 the H is no atom or hydride, but still a proton on an anion, and each electron beyond charge +1 lies on the stack's own atoms beside it.", "HSE06": 2.62, "HISS": 3.16, "TASK": 1.98, "r²SCAN": 1.14}], "agreement": {"margin": 0.05, "HISS against HSE06": {"on_each_member's_sign": {"agree": 3, "disagree": 0}, "on_each_pair's_order": {"agree": 2, "disagree": 0, "too_close_to_tell": 1}, "mean_difference": 0.57, "mean_absolute_difference_as_percent_of_the_mean_size": 24.2, "mean_absolute_difference_in_changes_between_members_as_percent_of_their_mean_size": 11.7}, "TASK against HSE06": {"on_each_member's_sign": {"agree": 3, "disagree": 0}, "on_each_pair's_order": {"agree": 2, "disagree": 0, "too_close_to_tell": 1}, "mean_difference": -0.663, "mean_absolute_difference_as_percent_of_the_mean_size": 28.2, "mean_absolute_difference_in_changes_between_members_as_percent_of_their_mean_size": 14.3}, "r²SCAN against HSE06": {"on_each_member's_sign": {"agree": 3, "disagree": 0}, "on_each_pair's_order": {"agree": 1, "disagree": 0, "too_close_to_tell": 2}, "mean_difference": -1.01, "mean_absolute_difference_as_percent_of_the_mean_size": 42.8, "mean_absolute_difference_in_changes_between_members_as_percent_of_their_mean_size": 101.3}}}]}